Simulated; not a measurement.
{"formula": "CoNi2PdN", "space_group": "P4/mmm", "property": "plasma frequency and Fermi velocity", "method": {"name": "r²SCAN", "program": "The DFT code and BoltzTraP2 26.3.1", "known_error": "In our tests on 28 metals, its plasma frequencies missed the measured ones by 13% in the median and were mostly too high, most of all in the magnets Fe and FeSn, at 1.7 and 2.6 times the measured."}, "notes": ["BoltzTraP2 interpolated the bands from 810 irreducible k-points. The sums over the Fermi surface are at 300 K, without spin–orbit coupling. The plasma frequency is Drude's, unscreened. All electrons are taken to have one mean free path λ, which isn't calculated. Correlations that make electrons heavier are left out.", "These are the figures of the magnetic order that is given, and can change much with that order.", "The remaining notes are on the crystal's structure and ground state.", "r²SCAN can give a metal moments that are too large, or that the real one lacks, and can choose the wrong order."], "values": {"plasma_frequency_eV": 3.63, "rms_fermi_velocity_1e5_m_per_s": 2.6, "resistivity_times_mean_free_path_1e-16_ohm_m2": 11.5, "lowest_plasma_frequency_eV": 3.53, "highest_plasma_frequency_eV": 3.68, "resistivity_times_mean_free_path_along_best_axis_1e-16_ohm_m2": 11.3, "resistivity_times_mean_free_path_along_worst_axis_1e-16_ohm_m2": 12.0, "spin_polarisation_of_current_percent": 11}, "structure": {"cell": {"a": 3.796, "c": 3.741}, "sites": [["Co", "1a", 0, 0, 0], ["Ni", "2e", 0, 0.5, 0.5], ["Pd", "1c", 0.5, 0.5, 0], ["N", "1b", 0, 0, 0.5]], "relaxed_in": "r²SCAN", "starting_structure": "a calculated one from the Alexandria database"}, "ground_state": {"method": "r²SCAN", "program": "dft", "energy_above_hull_meV_per_atom": 1, "magnetic_order": "ferromagnetic"}, "notes_on_the_results": {"notes": ["The plasma frequency is 3.68 eV in the ab plane and 3.53 along c, with a root mean square of 3.63.", "The resistivity times λ is 11.3 × 10⁻¹⁶ Ω m² in the ab plane and 12.0 along c, with a harmonic mean of 11.5.", "The mean plasma frequency is 2.71 eV for the majority spin and 2.42 eV for the minority spin, which add in squares. In these sums the two spins have 0.11 and 0.69 states per eV and atom, with root-mean-square velocities of 5.24 and 1.87 × 10⁵ m/s. With one relaxation time, the current's spin polarisation is 11%, in favour of the majority spin."]}, "run_times": {"this_property": ["r²SCAN single point with band energies (5 atoms, 1,568 k-points, bands at 135 k-points, spin-polarised): 27 s on 4 vCPUs (AMD EPYC).", "r²SCAN single point with band energies, 4 runs (5 atoms, 1,568 k-points, spin-polarised): from 11 s (bands at 336 k-points) to 16 s (bands at 810 k-points) on 16 vCPUs (AMD EPYC), summing to 53 s.", "BoltzTraP2, band interpolation and Boltzmann transport, 3 runs (5 atoms, 12 bands): from 9 s (135 irreducible k-points) to 14 s (810 irreducible k-points) on 4 vCPUs (AMD EPYC), summing to 33 s.", "Together these used 18 vCPU-minutes."]}}